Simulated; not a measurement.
{"formula": "KAmBr3", "space_group": "Cmcm", "property": "Bader charges", "method": {"name": "r²SCAN+rVV10, with Bader's analysis of the density", "program": "our DFT code", "known_error": "In our tests on over 100 crystals, our DFT code's and VASP's mean charges of an element differed by 0.01 e in the median, and by about 0.3 e at most, in perchlorates, where our DFT code's match a calculation with all the electrons."}, "notes": ["A Bader charge is not an oxidation state: in a salt it's usually smaller, and in an alloy it also counts how the atoms share the space.", "Our own script averages the atoms' charges, and gives any maximum of the density on a bond between two like atoms of a non-metal or metalloid to those atoms.", "The values leave out spin–orbit coupling.", "The remaining notes are on the crystal's structure and ground state.", "Nearly all the compounds of Am from which the hull is built are copies of like elements' compounds, so a missing competing phase is likelier than usual.", "In our tests against measurement, r²SCAN bound trivalent americium too weakly, by about 0.8 eV for each Am atom, and tetravalent by 0.4. So it can make americium divalent where it really isn't.", "r²SCAN puts the filled 5f levels of americium too high and the empty ones too low, so the real gap may be much wider than r²SCAN's, as it was by 1.5 to 2 eV in our tests of three dioxides.", "The ground state's two gaps alone don't show whether spin–orbit coupling has inverted the bands.", "With spin–orbit coupling a gap in r²SCAN+rVV10 is usually too narrow, unless the bands are inverted, so it needn't be nearer the real one than the gap without.", "r²SCAN+rVV10 can choose the wrong magnetic order, or give one to a crystal that really has none."], "caution": "The crystal's structure or ground state is in some doubt; see the notes after the results.", "values": {"mean_charges_e": {"K": 0.85, "Am": 1.48, "Br": -0.78}, "mean_basin_volumes_Å3": {"K": 21.7, "Am": 24.2, "Br": 40.8}}, "structure": {"cell": {"a": 4.336, "b": 14.121, "c": 10.991}, "sites": [["K", "4c", 0, 0.2505, 0.25], ["Am", "4a", 0, 0, 0], ["Br", "4c", 0, 0.9198, 0.25], ["Br", "8f", 0, 0.3595, 0.5624]], "relaxed_in": "r²SCAN+rVV10", "starting_structure": "a guess, made by putting other elements into another crystal's structure, with its cell estimated from like compounds, by learned potentials and a fit to DFT's volumes"}, "ground_state": {"method": "r²SCAN+rVV10", "program": "our DFT code", "energy_above_hull_meV_per_atom": 35, "magnetic_order": "ferromagnetic", "kind_of_order_is_decided_in_this_method": false}, "notes_on_the_results": {"notes": ["The remaining notes are on the crystal's structure and ground state.", "The magnetic order is undecided, since the lowest states are too close to rank with confidence.", "The gap depends on the order: in r²SCAN+rVV10 and on the same k-points, another state, with opposed spins and no net moment, has a gap that is 0.12 eV wider."]}, "run_times": {"this_property": ["Our DFT code, r²SCAN+rVV10 single point with Bader charges (10 atoms, 160 k-points, spin-polarised): 40 s on 16 vCPUs (Intel Xeon)."]}}